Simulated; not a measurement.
{"formula": "CoF2", "space_group": "P4_2/mnm", "property": "relaxed structure and ground state", "method": {"name": "BLYP", "program": "dft", "in_general": "The crystal is relaxed with density functional theory in a plane-wave PAW code, using BLYP, a GGA functional, with spin. DFT starts from a learned potential's guess (PET-MAD or PET-OMat) where that lies near the starting structure, and from the starting structure too where the guess goes far. A few collinear magnetic orders are tried wherever a moment survives, and the relaxation keeps the starting symmetry unless such an order lowers it. All this is at 0 K, for perfectly ordered crystals, without zero-point energy, spin–orbit coupling, a Hubbard U or long-range dispersion forces."}, "values": {"volume_Å3_per_atom": 12.36, "density_g_per_cm3": 4.34, "formation_energy_eV_per_atom": -1.901, "band_gap_eV": 0.61, "least_direct_gap_eV": 0.69, "magnetic_order": "antiferromagnetic", "net_spin_moment_μB_per_formula_unit": 0.0, "largest_atomic_spin_moment_μB": 2.53}, "structure": {"cell": {"a": 4.782, "c": 3.242}, "sites": [["Co", "2a", 0, 0, 0], ["F", "4f", 0.3031, 0.3031, 0]], "relaxed_in": "BLYP", "starting_structure": "a measured one from the Crystallography Open Database", "before_relaxation": {"space_group": "P4_2/mnm", "cell": {"a": 4.696, "c": 3.179}, "sites": [["Co", "2a", 0, 0, 0], ["F", "4f", 0.3034, 0.3034, 0]]}}, "measured": ["Measured at 293 K: a = 4.696 Å and c = 3.179 Å (O'Toole and Streltsov, Acta Crystallographica B, 2001; COD 2103614). The relaxed volume is 5.8% larger. In the measured cell, the relaxed fractional coordinates put every atom within 0.01 Å of its measured place."], "notes_on_the_results": {"notes": ["Relaxed CoF₂: space group P4_2/mnm, 6 atoms in the primitive cell, 12.36 Å³ per atom, 4.34 g/cm³", "Neighbours: Co has 6 F (2 at 2.05 and 4 at 2.10 Å) [CoF₆ octahedron, angles 79 to 101°]. F has 3 Co (1 at 2.05 and 2 at 2.10 Å). The shortest Co–Co distance is 3.24 Å.", "Formation energy: −1.901 eV per atom, from ferromagnetic hcp Co (space group P6_3/mmc) and F₂ molecules.", "Magnetism: antiferromagnetic, with no net moment. Spins are parallel out to 3.24 Å, and opposed in all of the Co–Co pairs at 3.75 Å and in none at 4.78 Å. The spins form alternating (100) layers, 2.4 Å apart. The moments within atomic spheres, whose radii are about 0.4 of each atom's shortest bond and so grow with it, are Co ±2.53 μB.", "This is the lowest state found from ten collinear starts. On the structure relaxed from parallel spins, rougher runs with fewer k-points give the states these energies in meV per Co, by the share of Co–Co pairs that are opposed: this order (none at 3.27 Å, all at 3.74 Å and none at 4.76 Å), −23; half at 3.27 Å, 3/4 at 3.74 Å and none at 4.76 Å, −21; all at 3.27 Å, half at 3.74 Å and half at 4.76 Å, −18.2; all at 3.27 Å, half at 3.74 Å and none at 4.76 Å, −16.9; parallel, 0. With each relaxed and with the full k-points, this state lies 24 meV per Co below parallel spins. The list leaves out further states, from −16.6 up.", "Band gap (BLYP): 0.61 eV, indirect, from M to A. The least direct gap is 0.69 eV, at a point near k = (0.23, 0.23, 0.5). Here k is in the reciprocal axes of the conventional cell."]}, "run_times": {"this_calculation": ["BLYP single point, 16 runs: from 1 s (6 atoms, 144 k-points, light settings) to 16 s (24 atoms, 36 k-points, spin-polarised, light settings) on 4 vCPUs (AMD EPYC), summing to 1.8 min.", "BLYP relaxation, 2 runs (6 atoms, spin-polarised): 22 s (250 k-points, 9 steps) and 29 s (504 k-points, 5 steps) on 4 vCPUs (AMD EPYC).", "BLYP single point with band energies, 2 runs (6 atoms, 504 k-points, spin-polarised): 11 s (bands at 53 k-points) and 17 s (bands at 264 k-points) on 4 vCPUs (AMD EPYC).", "Together these used 12 vCPU-minutes."]}}